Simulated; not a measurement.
{"formula": "Ti2Si", "space_group": "Pnma", "property": "plasma frequency and Fermi velocity", "method": {"name": "r²SCAN", "program": "The DFT code and BoltzTraP2 26.3.1", "known_error": "In our tests on 28 metals, its plasma frequencies missed the measured ones by 13% in the median and were mostly too high, most of all in the magnets Fe and FeSn, at 1.7 and 2.6 times the measured."}, "notes": ["BoltzTraP2 interpolated the bands from 2289 irreducible k-points. The sums over the Fermi surface are at 300 K, without spin–orbit coupling. The plasma frequency is Drude's, unscreened. All electrons are taken to have one mean free path λ, which isn't calculated. Correlations that make electrons heavier are left out.", "These are the figures of the magnetic order that is given, and can change much with that order."], "caution": "The crystal's structure or ground state is in some doubt; see the notes after the results.", "values": {"plasma_frequency_eV": 2.52, "rms_fermi_velocity_1e5_m_per_s": 2.16, "resistivity_times_mean_free_path_1e-16_ohm_m2": 17.9, "lowest_plasma_frequency_eV": 1.92, "highest_plasma_frequency_eV": 3.07, "resistivity_times_mean_free_path_along_best_axis_1e-16_ohm_m2": 12.0, "resistivity_times_mean_free_path_along_worst_axis_1e-16_ohm_m2": 30.0}, "structure": {"cell": {"a": 5.326, "b": 4.223, "c": 8.122}, "sites": [["Ti", "4c", 0.0982, 0.25, 0.1901], ["Ti", "4c", 0.1569, 0.25, 0.5331], ["Si", "4c", 0.1913, 0.25, 0.8575]], "relaxed_in": "r²SCAN", "starting_structure": "a calculated one from the Open Quantum Materials Database"}, "ground_state": {"method": "r²SCAN", "program": "dft", "energy_above_hull_meV_per_atom": 74, "magnetic_order": "antiferromagnetic", "kind_of_order_is_decided_in_this_method": false}, "notes_on_the_results": {"notes": ["The plasma frequency is 3.07 eV along b, 2.42 along a and 1.92 along c, with a root mean square of 2.52. On their own k-mesh, these sums have 0.79 states per eV and atom at the Fermi level.", "The resistivity times λ is 12.0 × 10⁻¹⁶ Ω m² along b, 19.7 along a and 30.0 along c, with a harmonic mean of 17.9.", "The remaining notes are on the crystal's structure and ground state.", "The crystal lies 74 meV per atom above another structure of this formula, one built by analogy with a form of Hf₂Si, in space group I4/mcm.", "The magnetic order is undecided, since the lowest states are too close to rank with confidence. DFT often gives a metal weak moments that the real one lacks, so this one's may not be real."]}, "run_times": {"this_property": ["r²SCAN single point with band energies, 10 runs (12 atoms, 500 k-points, spin-polarised): from 30 s (bands at 118 k-points) to 53 s (bands at 763 k-points) on 16 vCPUs (AMD EPYC), summing to 7.2 min.", "BoltzTraP2, band interpolation and Boltzmann transport, 4 runs (12 atoms, 16 bands): from 6 s (118 irreducible k-points) to 43 s (2,289 irreducible k-points) on 4 vCPUs (AMD EPYC), summing to 66 s.", "Together these used 2.0 vCPU-hours."]}}